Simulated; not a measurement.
{"title": "First ligand exchange, on amorphous SiO₂ with 4.1 OH per nm²: SiH₂Me₂ binds at O–H and loses H as H₂", "sort": "first ligand exchange", "process": "Steps of this sort occur in a precursor's half-cycle of atomic layer deposition. These molecules and this surface are one of many combinations that were calculated for comparison, and need not be a working process.", "equation": "O–H* + SiH₂Me₂ → O–SiHMe₂* + H₂", "notation": "A star marks what is bound to the surface. Me is methyl.", "surface": "amorphous SiO₂ with 4.1 OH per nm²", "molecules": ["SiH₂Me₂, dimethylsilane", "H₂, hydrogen"], "series": [{"series": "on several surfaces: SiH₂Me₂ binds at X–H and loses H as H₂", "what_changes": "the surface", "here": "amorphous SiO₂ with 4.1 OH per nm²"}, {"series": "on amorphous SiO₂ with 4.1 OH per nm²: SiMe₂L₂ binds at O–H and loses L as HL", "what_changes": "the ligand L", "here": "H"}, {"series": "on amorphous SiO₂ with 4.1 OH per nm²: a precursor of Si binds at O–H and loses H as H₂", "what_changes": "the rest of the precursor", "here": "SiH₂Me₂"}, {"series": "on amorphous SiO₂ with 4.1 OH per nm²: SiH₂Me₂ binds at O–H and loses L as HL", "what_changes": "which ligand L reacts", "here": "H"}, {"series": "on amorphous SiO₂ with 4.1 OH per nm²: SiH₂Me₂ loses one H after another, the first as it arrives from the gas", "what_changes": "the number of ligands already lost", "here": 0}], "method": {"slab": "The slab was cut from a glass that the learned potential PET-MAD-S 1.6 quenched from the melt, and that r²SCAN+rVV10 relaxed to zero stress. Its lower part is held, and the cut bonds there are capped with H or OH. That potential chose which silanols to condense, and annealed the top, and r²SCAN+rVV10 then chose among several forms. This is one patch of 1.5 nm² of one glass, whose sites differ from each other and from other patches'. It has strained small rings, and hollows about 5 Å deep. For this record DFT relaxed all but the 34 held atoms of the slab's 101 (Si₂₉H₁₂O₆₀), in a periodic cell of 12.05 by 12.04 Å at 91° (1.45 nm²) that is 27.5 Å high. Any DFT that went into making the slab beforehand, as for its lattice constants, was done in our DFT code, another plane-wave PAW code.", "dft": "Plane-wave PAW DFT in VASP 6.6.1, with a cutoff of 500 eV, the Γ point alone, Gaussian smearing of 0.01 eV and a dipole correction. Each gas is one molecule in a box, at the same cutoff. The PAW datasets are VASP's C_GW_new, H_GW, O_GW_new and Si, whose projectors are applied in real space on slabs. Structures were converged on r²SCAN+rVV10's own forces, to 0.03 eV/Å unless a doubt says otherwise, by our optimiser, in which a learned potential only chooses the next point. Each energy is then a single point from a fresh start, with its total moment held at a whole number. Where a closed shell on a slab had orbitals that polarise easily, or a narrow gap, a start with opposed moments was tried too, and a triplet if that won, if the gap was narrow or, in r²SCAN+rVV10, if one atom had filled and empty levels close together. A molecule with a small gap was tried at other total moments. Other methods began from r²SCAN+rVV10's moments, and on a slab kept an open shell's total. The lowest state is given, and that search can miss a lower one. The values in HSE06-D3(BJ), rev-vdW-DF2 and RPBE are such single points on r²SCAN+rVV10's structures, and not those methods' own minima or saddles. RPBE has no dispersion term, so can put a state that dispersion binds, as it does a large adsorbed molecule, far too high. Short launches in RPBE start each run, seed its spins, and print the charges of r²SCAN+rVV10's orbitals, which they then hold still. Their energies and forces, of which VASP can warn, aren't used.", "search": "Paths were searched with the potential PET-MAD (PET-MAD-S 1.6, learned from r²SCAN without spin), with D3(BJ) added. From 14 choices of reacting atoms it relaxed 272 poses with the bonds half made, tried to climb from 34 of them to saddles, and drove the bonds from 20 other starts, and found 54 paths, repeats included. The choices were of these sorts: at an OH bonded to one Si, with that group's own hydrogen; at an OH bonded to one Si, whose proton is passed on by an OH bonded to one Si. A second learned potential made 192 further searches for saddles and relaxed 200 poses of the adsorbed gas. The path that is given began as the second potential's proposal. 10 of the lowest paths were then tried in DFT. The record gives one that runs downhill from the gas if there is one, and otherwise the lowest, preferring those without side reactions. Each saddle has a negative curvature in DFT, and was followed down on both sides. A lower path, or another reaction altogether, may exist. Any barrier between the gas and the path's start wasn't searched for in DFT.", "clusters": "A value “on a cluster” is the slab's in HSE06-D3(BJ), plus the named method's less HSE06-D3(BJ)'s on C2H16O2Si3, which is cut from each structure around the reacting atoms, with H on its 6 cut bonds. A gas is its own cluster. Those runs are PySCF's, all-electron and scalar-relativistic (X2C), with density fitting and no counterpoise correction. The functionals are in x2c-TZVPPall with added diffuse functions, and the VV10 and rVV10 terms are evaluated on densities that were converged without them. CCSD(T) is on restricted Hartree–Fock orbitals in x2c-TZVPPall, with a frozen core, and without the empty natural orbitals that MP2 and HSE06 hardly fill. MP2 adds those orbitals and the step to x2c-QZVPPall with diffuse functions, without extrapolating. Whatever the cluster leaves out, such as most of a molecule's binding by dispersion, stays the hybrid's. As a test of the cut, the change from r²SCAN+rVV10 to HSE06-D3(BJ) in the barrier differs by 0.00 eV between cluster and slab, or 0% of that value. In six other cases, ωB97M-V's values on a cluster lay a mean 0.07 eV (6%) from its values on the whole slab in our DFT code, mostly binding more, and 0.19 eV (25%) for one adsorption.", "zero_point_terms": "They are harmonic, from the vibrations of 17 atoms at and around the reacting bonds, with all the others held. Each is for r²SCAN+rVV10's own states, and needn't suit a method whose value is between others. DFT's are from central differences of 0.03 Å, which soften the turning of an X–H, so that a free H₂'s or HF's reads up to about 200i cm⁻¹. "}, "known_errors": ["This sort of step missed our check against measurements. Against 4 measured apparent activation energies, of silanes with silica's OH and of water with Al–CH₃, with zero-point terms added, r²SCAN+rVV10 was off by 0.27 eV on average (31% of their mean size), and too low in 2. On the same structures the error was 0.26 eV (30%) in HSE06-D3(BJ), 0.28 eV (33%) in rev-vdW-DF2, 0.48 eV (56%) in RPBE. Of 5 differences over 0.3 eV between those cases, r²SCAN+rVV10 had the right sign in 3, and was off by 0.45 eV (55%) on average. One reference was measured in supercritical CO₂, and one is our slope through two measured rates. No barrier of a metal precursor, or on a nitride, was checked. As a rough test of energies, one molecule's ligand exchanges in r²SCAN+rVV10 released this share of a whole cycle's measured heat, which includes the film's condensation: 72% for Al₂O₃. These checks, and any counts of repeated searches, are from calculations in our DFT code, another code. On our DFT code's structures for 81 cases, VASP's barriers and energies differed from that code's by a mean 0.016 eV in r²SCAN+rVV10 (1.4% of their mean size), by 0.009 eV or less in HSE06-D3(BJ) and RPBE (under 1%), and by 0.031 eV in rev-vdW-DF2 (3%). In the 38 quickest of 64 cases that were repeated whole, r²SCAN+rVV10's values differed by a median 0.013 eV (1%). But three of those searches ended with another path or site, and had values up to fourfold, or 1.5 eV, apart.", "In 97 random steps of this kind, searched with one potential, a second search with twice the tries found a path more than 0.1 eV lower, or one with no barrier, in 16, where barriers averaged 0.9 eV. Three slower ones hadn't ended, and neither search can find a mechanism that wasn't among its routes.", "In our DFT code, a finer k-mesh moved barriers and reaction energies by under 0.01 eV on average (under 1%), and by 0.17 eV at most.", "Energies are electronic ones, extrapolated to no smearing, with no zero-point, thermal or entropy terms and no spin–orbit coupling. They hold for this slab and coverage, and the slab's size wasn't varied for this case."], "reacting_bonds": {"site_and_mechanism": "at an OH bonded to one Si, whose proton is passed on by an OH bonded to one Si", "bonds_to_form": ["H99–H104", "Si102–O96", "H97–O98"], "bonds_to_break": ["O98–H99", "Si102–H104", "O96–H97"]}, "outcome": "One saddle was found on the path.", "values": [{"quantity": "barrier", "definition": "The energy of the saddle less that of the adsorbed complex. The path itself starts 0.24 eV above the latter, and no barrier between those two was calculated.", "eV": {"r²SCAN+rVV10": 1.54, "CCSD(T) on a cluster": 1.88, "HSE06-D3(BJ)": 1.68, "rev-vdW-DF2": 1.49, "RPBE": 1.65, "ωB97M-V on a cluster": 1.82}, "agreement": "The slab's 3 methods with dispersion span 0.19 eV, or 12% of r²SCAN+rVV10's value.", "zero_point_term_to_add_eV": {"r²SCAN+rVV10": -0.13}}, {"quantity": "saddle's energy from the gas", "definition": "The energy of the saddle less that of the reactants apart. It's negative where the saddle lies below the gas's level.", "eV": {"r²SCAN+rVV10": 0.93, "CCSD(T) on a cluster": 1.19, "HSE06-D3(BJ)": 0.96, "rev-vdW-DF2": 0.88, "RPBE": 1.8, "ωB97M-V on a cluster": 1.13}, "agreement": "The slab's 3 methods with dispersion agree on the sign, and span 0.08 eV, or 9% of r²SCAN+rVV10's value. RPBE, without dispersion, has the same sign as r²SCAN+rVV10.", "zero_point_term_to_add_eV": {"r²SCAN+rVV10": -0.1}}, {"quantity": "reverse barrier", "definition": "The energy of the saddle less that of the path's end.", "eV": {"r²SCAN+rVV10": 2.25, "CCSD(T) on a cluster": 2.57, "HSE06-D3(BJ)": 2.26, "rev-vdW-DF2": 2.2, "RPBE": 2.39, "ωB97M-V on a cluster": 2.5}, "agreement": "The slab's 3 methods with dispersion span 0.06 eV, or 3% of r²SCAN+rVV10's value.", "zero_point_term_to_add_eV": {"r²SCAN+rVV10": 0.06}}, {"quantity": "largest rise", "definition": "Each method's own largest rise from one state to a later one, between the reactants and the products, among the states that it calculated. In r²SCAN+rVV10 it's from the adsorbed complex to the saddle.", "eV": {"r²SCAN+rVV10": 1.54, "CCSD(T) on a cluster": 1.88, "HSE06-D3(BJ)": 1.68, "rev-vdW-DF2": 1.49, "RPBE": 1.8, "ωB97M-V on a cluster": 1.82}, "agreement": "The slab's 3 methods with dispersion span 0.19 eV, or 12% of r²SCAN+rVV10's value.", "zero_point_term_to_add_eV": {"r²SCAN+rVV10": -0.13}}, {"quantity": "adsorption energy", "definition": "The energy of the adsorbed complex less that of the reactants apart. It's negative where the gas binds, before it reacts. Only places near the reacting sites were searched.", "eV": {"r²SCAN+rVV10": -0.6, "CCSD(T) on a cluster": -0.69, "HSE06-D3(BJ)": -0.72, "rev-vdW-DF2": -0.62, "RPBE": 0.15, "ωB97M-V on a cluster": -0.69}, "agreement": "The slab's 3 methods with dispersion agree on the sign, and span 0.12 eV, or 20% of r²SCAN+rVV10's value. RPBE, without dispersion, has the opposite sign to r²SCAN+rVV10.", "zero_point_term_to_add_eV": {"r²SCAN+rVV10": 0.03}}, {"quantity": "reaction energy", "definition": "The energy of the products apart less that of the reactants apart. It's negative where the step releases energy. The surface after was relaxed from this path's end, and may not be in its lowest form.", "eV": {"r²SCAN+rVV10": -1.27, "CCSD(T) on a cluster": -1.33, "HSE06-D3(BJ)": -1.23, "rev-vdW-DF2": -1.27, "RPBE": -0.61, "ωB97M-V on a cluster": -1.31}, "agreement": "The slab's 3 methods with dispersion agree on the sign, and span 0.04 eV, or 3% of r²SCAN+rVV10's value. RPBE, without dispersion, has the same sign as r²SCAN+rVV10.", "zero_point_term_to_add_eV": {"r²SCAN+rVV10": -0.2}}, {"quantity": "reaction energy to the lowest product found", "definition": "The same equation's energy, to the lowest product of a separate search over sites and conformers, which a learned potential proposed and DFT relaxed. No path to that product was calculated. This case's series take this value. Its route or site, before it relaxed: at an OH bonded to one Si, with that group's own hydrogen. In it O92 is bonded to Si71 and Si102; Si102 is bonded to H103, O92, C105 and C109.", "eV": {"r²SCAN+rVV10": -1.35, "HSE06-D3(BJ)": -1.33, "rev-vdW-DF2": -1.32, "RPBE": -0.78}, "agreement": "The slab's 3 methods with dispersion agree on the sign, and span 0.03 eV, or 2% of r²SCAN+rVV10's value. RPBE, without dispersion, has the same sign as r²SCAN+rVV10."}, {"quantity": "reaction energy before anything leaves", "definition": "The energy of the path's end less that of the reactants apart.", "eV": {"r²SCAN+rVV10": -1.31, "CCSD(T) on a cluster": -1.38, "HSE06-D3(BJ)": -1.3, "rev-vdW-DF2": -1.32, "RPBE": -0.6, "ωB97M-V on a cluster": -1.37}, "agreement": "The slab's 3 methods with dispersion agree on the sign, and span 0.02 eV, or 2% of r²SCAN+rVV10's value. RPBE, without dispersion, has the same sign as r²SCAN+rVV10.", "zero_point_term_to_add_eV": {"r²SCAN+rVV10": -0.17}}, {"quantity": "desorption energy of what leaves", "definition": "The energy of the products apart less that of the path's end. It includes the surface's relaxation afterwards, and no barrier to it was searched for.", "eV": {"r²SCAN+rVV10": 0.04, "CCSD(T) on a cluster": 0.05, "HSE06-D3(BJ)": 0.06, "rev-vdW-DF2": 0.05, "RPBE": -0.02, "ωB97M-V on a cluster": 0.05}, "agreement": "The slab's 3 methods with dispersion agree on the sign, and span 0.02 eV.", "zero_point_term_to_add_eV": {"r²SCAN+rVV10": -0.03}}], "rate_constants": {"about": "log₁₀ of rates in s⁻¹ over one saddle at one site, by harmonic transition-state theory. Each takes its method's energies, and r²SCAN+rVV10's quantum vibrations of the atoms that the zero-point terms cover, with those under 50 cm⁻¹ raised to that. The spread is that of the methods with dispersion. It isn't the whole error, since tunnelling, other paths, anharmonic motion and the other atoms' entropy are left out. None is given where a barrier is too low for the theory, or from a molecule that the method binds by under 3kT. They haven't been checked against measurements, and aren't rates of growth or etching.", "tables": [{"of": "From the gas over the saddle. It's for a free site and an ideal gas at 1 Torr, and holds while adsorbed molecules mostly desorb again. None is given where they would mostly fill the site.", "rates": [{"celsius": 100, "log10_per_second": {"r²SCAN+rVV10": -10.2, "CCSD(T) on a cluster": -13.7, "HSE06-D3(BJ)": -10.6, "rev-vdW-DF2": -9.5, "RPBE": -21.9, "ωB97M-V on a cluster": -12.9}, "spread_in_decades": 4.2}, {"celsius": 200, "log10_per_second": {"r²SCAN+rVV10": -7.8, "CCSD(T) on a cluster": -10.5, "HSE06-D3(BJ)": -8.0, "rev-vdW-DF2": -7.2, "RPBE": -17.0, "ωB97M-V on a cluster": -9.9}, "spread_in_decades": 3.3}, {"celsius": 300, "log10_per_second": {"r²SCAN+rVV10": -6.2, "CCSD(T) on a cluster": -8.4, "HSE06-D3(BJ)": -6.4, "rev-vdW-DF2": -5.7, "RPBE": -13.7, "ωB97M-V on a cluster": -7.9}, "spread_in_decades": 2.7}, {"celsius": 400, "log10_per_second": {"r²SCAN+rVV10": -5.0, "CCSD(T) on a cluster": -6.9, "HSE06-D3(BJ)": -5.2, "rev-vdW-DF2": -4.6, "RPBE": -11.5, "ωB97M-V on a cluster": -6.5}, "spread_in_decades": 2.3}]}, {"of": "From the adsorbed complex over the saddle. The molecule can desorb instead, so this doesn't rank gases by how readily they react.", "rates": [{"celsius": 100, "log10_per_second": {"r²SCAN+rVV10": -6.7, "CCSD(T) on a cluster": -11.3, "HSE06-D3(BJ)": -8.7, "rev-vdW-DF2": -6.1, "RPBE": null, "ωB97M-V on a cluster": -10.6}, "spread_in_decades": 5.2}, {"celsius": 200, "log10_per_second": {"r²SCAN+rVV10": -2.7, "CCSD(T) on a cluster": -6.4, "HSE06-D3(BJ)": -4.3, "rev-vdW-DF2": -2.3, "RPBE": null, "ωB97M-V on a cluster": -5.8}, "spread_in_decades": 4.1}, {"celsius": 300, "log10_per_second": {"r²SCAN+rVV10": -0.2, "CCSD(T) on a cluster": -3.1, "HSE06-D3(BJ)": -1.5, "rev-vdW-DF2": 0.2, "RPBE": null, "ωB97M-V on a cluster": -2.7}, "spread_in_decades": 3.3}, {"celsius": 400, "log10_per_second": {"r²SCAN+rVV10": 1.6, "CCSD(T) on a cluster": -0.9, "HSE06-D3(BJ)": 0.5, "rev-vdW-DF2": 2.0, "RPBE": null, "ωB97M-V on a cluster": -0.5}, "spread_in_decades": 2.9}]}]}, "notes": ["HSE06-D3(BJ)'s exact exchange is on VASP's coarser grid (PRECFOCK = Fast). "], "states": {"about": "All of these are r²SCAN+rVV10's, unless a key names another method. An atom's number is its place in the cell, and a bonded neighbour is any atom within about 1.3 times the sum of the covalent radii, which at a saddle can be a mere contact. Energies count from the surface before the step, with any arriving gas far away. An imaginary wavenumber is from DFT's curvature along a direction that the optimiser's model gave, so its size is roughly a lower limit. Stiff vibrations are the harmonic ones above 1300 cm⁻¹, of the atoms around the reacting bonds alone. A slab's gap and edges are those of the whole thin slab at its k-points, surface states and underside included, so they aren't the material's own. Where a molecule has no bound empty level, its LUMO is a state of its box. The dipole is the whole cell's, and is positive where its positive end is on top. Bader's charges are from VASP's smooth valence density, in basins that critic2 found, and in tests lay up to 0.23 e from those of our DFT code (about 6% of Si's, and 10% of H's). ", "in_order": [{"state": "the surface before the step", "is": "a minimum", "lengths_Å": {"H97–O98": 2.92, "O98–H99": 0.98, "O96–H97": 0.97}, "stiff_vibrations_per_cm": [3447, 3608], "bonded_neighbours_Å": {"O96": "H97 0.97, Si72 1.63", "H97": "O96 0.97", "O98": "H99 0.98, Si74 1.59", "H99": "O98 0.98"}, "bader_charges_e": {"O96": -1.48, "H97": 0.69, "O98": -1.51, "H99": 0.71}, "gap_eV": {"r²SCAN+rVV10": 6.2, "HSE06-D3(BJ)": 7.32}, "band_edges_from_the_vacuum_eV": {"r²SCAN+rVV10": {"highest_filled": -8.14, "lowest_empty": -1.94}, "HSE06-D3(BJ)": {"highest_filled": -9.09, "lowest_empty": -1.78}}, "dipole_e_Å": -0.5}, {"state": "the arriving gas", "is": "a molecule of SiC₂H₈", "lengths_Å": {"Si102–H104": 1.49}, "bonded_neighbours_Å": {"Si102": "H103 1.49, H104 1.49, C109 1.87, C105 1.87", "H104": "Si102 1.49"}, "bader_charges_e": {"Si102": 2.69, "H104": -0.67}, "homo_lumo_gap_eV": {"r²SCAN+rVV10": 7.64, "HSE06-D3(BJ)": 7.96}}, {"state": "the adsorbed complex", "is": "a minimum off the path, the lowest that was found with the gas whole, which may lie at another site", "energy_eV": -0.6, "lengths_Å": {"Si102–H104": 1.49, "H103–H101": 1.92, "H106–O53": 2.55}, "bonded_neighbours_Å": {"O53": "Si41 1.64, Si52 1.64", "H101": "O100 0.97", "Si102": "H104 1.49, H103 1.50, C105 1.86, C109 1.86", "H103": "Si102 1.50", "H104": "Si102 1.49", "H106": "C105 1.09"}, "bader_charges_e": {"O53": -1.63, "H101": 0.66, "Si102": 2.7, "H103": -0.68, "H104": -0.66, "H106": 0.02, "sum over the atoms from the gas": 0.03}, "gap_eV": {"r²SCAN+rVV10": 5.97, "HSE06-D3(BJ)": 6.79}, "dipole_e_Å": -0.54}, {"state": "the path's start", "is": "a minimum", "energy_eV": -0.36, "lengths_Å": {"H99–H104": 1.69, "Si102–O96": 4.43, "H97–O98": 1.82, "O98–H99": 0.97, "Si102–H104": 1.51, "O96–H97": 0.97}}, {"state": "the saddle", "is": "a saddle", "energy_eV": 0.93, "lengths_Å": {"H99–H104": 1.03, "Si102–O96": 1.87, "H97–O98": 1.48, "O98–H99": 1.18, "Si102–H104": 1.72, "O96–H97": 1.04}, "angles_deg": {"O98–H99–H104": 163, "Si102–H104–H99": 123, "H104–Si102–O96": 80, "H97–O96–Si102": 111, "H99–O98–H97": 76, "O96–H97–O98": 157}, "imaginary_wavenumber_per_cm": 695, "bonded_neighbours_Å": {"O96": "H97 1.04, Si72 1.68, Si102 1.87", "H97": "O96 1.04", "O98": "H99 1.18, Si74 1.60", "H99": "O98 1.18", "Si102": "H103 1.53, H104 1.72, C109 1.86, C105 1.87, O96 1.87", "H104": "Si102 1.72"}, "bader_charges_e": {"O96": -1.57, "H97": 0.7, "O98": -1.44, "H99": 0.48, "Si102": 2.8, "H104": -0.55}, "gap_eV": {"r²SCAN+rVV10": 4.47, "HSE06-D3(BJ)": 5.21}, "dipole_e_Å": -0.42}, {"state": "the path's end", "is": "a minimum", "energy_eV": -1.31, "lengths_Å": {"H99–H104": 0.74, "Si102–O96": 1.68, "H97–O98": 0.98, "O98–H99": 3.12, "Si102–H104": 4.46, "O96–H97": 1.83}, "bonded_neighbours_Å": {"O96": "Si72 1.63, Si102 1.68", "H97": "O98 0.98", "O98": "H97 0.98, Si74 1.60", "H99": "H104 0.74", "Si102": "H103 1.49, O96 1.68, C105 1.85, C109 1.85", "H104": "H99 0.74"}, "bader_charges_e": {"O96": -1.63, "H97": 0.7, "O98": -1.51, "H99": -0.02, "Si102": 2.86, "H104": 0.02}, "gap_eV": {"r²SCAN+rVV10": 5.88, "HSE06-D3(BJ)": 6.75}, "dipole_e_Å": -0.34}, {"state": "the surface after the step", "is": "a minimum", "lengths_Å": {"Si102–O96": 1.68, "H97–O98": 0.98, "O96–H97": 1.83}, "bonded_neighbours_Å": {"O96": "Si72 1.62, Si102 1.68", "H97": "O98 0.98", "O98": "H97 0.98, Si74 1.60", "Si102": "H103 1.49, O96 1.68, C105 1.85, C109 1.85"}, "bader_charges_e": {"O96": -1.63, "H97": 0.7, "O98": -1.5, "Si102": 2.86}, "gap_eV": {"r²SCAN+rVV10": 5.88, "HSE06-D3(BJ)": 6.75}, "band_edges_from_the_vacuum_eV": {"r²SCAN+rVV10": {"highest_filled": -7.6, "lowest_empty": -1.72}, "HSE06-D3(BJ)": {"highest_filled": -8.29, "lowest_empty": -1.54}}, "dipole_e_Å": -0.33}, {"state": "the leaving gas", "is": "a molecule of H₂", "lengths_Å": {"H99–H104": 0.74}, "stiff_vibrations_per_cm": [4378], "bonded_neighbours_Å": {"H99": "H104 0.74", "H104": "H99 0.74"}, "bader_charges_e": {"H99": 0.03, "H104": -0.03}, "homo_lumo_gap_eV": {"r²SCAN+rVV10": 10.86, "HSE06-D3(BJ)": 11.46}}]}, "structures": {"about": "Positions in Å of the reacting groups and the atoms that hold them, with the vacuum along +z. The slab is periodic in its plane, so two bonded atoms may be printed a cell apart. The minima and saddles are r²SCAN+rVV10's.", "the path's start": "Si72 8.36 6.44 14.72; Si74 7.33 1.95 14.82; O96 7.31 5.72 15.71; H97 7.32 4.75 15.80; O98 7.25 2.96 16.08; H99 6.44 2.90 16.61; Si102 3.62 3.40 16.51; H103 2.81 3.98 17.62; H104 4.84 2.84 17.18; C105 2.73 1.99 15.68; H106 1.82 2.34 15.18; H107 2.45 1.21 16.39; H108 3.37 1.54 14.92; C109 4.12 4.72 15.29; H110 4.68 4.30 14.45; H111 4.75 5.49 15.75; H112 3.23 5.20 14.89", "the saddle": "Si72 8.37 6.43 14.72; Si74 7.39 1.95 14.85; O96 7.40 5.44 15.66; H97 7.65 4.44 15.80; O98 7.43 3.00 16.07; H99 6.43 3.52 16.42; Si102 5.55 5.71 15.80; H103 5.84 7.02 15.08; H104 5.71 4.22 16.65; C105 4.80 6.40 17.36; H106 4.21 7.30 17.13; H107 5.59 6.70 18.06; H108 4.16 5.67 17.87; C109 4.52 4.87 14.50; H110 3.88 4.08 14.91; H111 5.16 4.42 13.74; H112 3.89 5.62 14.01", "the path's end": "Si72 8.36 6.46 14.69; Si74 7.40 1.94 14.84; O96 7.28 5.66 15.61; H97 7.49 3.88 15.95; O98 7.45 2.92 16.10; H99 4.63 1.93 17.02; Si102 5.63 5.92 15.78; H103 5.41 7.36 15.44; H104 3.99 2.09 17.37; C105 5.20 5.58 17.54; H106 4.12 5.73 17.71; H107 5.74 6.23 18.22; H108 5.43 4.54 17.80; C109 4.69 4.84 14.60; H110 4.83 3.78 14.82; H111 4.98 5.02 13.56; H112 3.62 5.06 14.69"}, "run_times": ["search for the step's paths with the learned potential PET-MAD and D3(BJ) (112 atoms): 2,630 s on 16 vCPUs (Intel Xeon).", "first guesses at the step's saddles with the learned potential PET-MAD and D3(BJ) (112 atoms): 346 s on 16 vCPUs (Intel Xeon).", "searches for saddles and their ends with a learned potential, and not DFT, 3 runs (112 atoms): 53 to 181 s each on one shared H100.", "relaxations with a learned potential, and not DFT, 2 runs (110 to 112 atoms): 40 to 59 s each on one shared H100.", "checks of the proposed structures with the learned potential PET-MAD and D3(BJ), 2 runs (112 atoms): 75 to 190 s each on 8 vCPUs (AMD EPYC).", "search for the lowest product with the learned potential PET-MAD and D3(BJ) (112 atoms): 870 s on 16 vCPUs (AMD EPYC).", "single points of a molecule or a capped cluster in HSE06-D3(BJ), ωB97M-V, r²SCAN+rVV10, in a triple-zeta basis, in PySCF, 7 runs (2 to 23 atoms): 4 to 217 s each on 8 vCPUs (AMD EPYC, Intel Xeon).", "CCSD(T) of a molecule or a capped cluster in a triple-zeta basis, with MP2 in a quadruple-zeta one, in PySCF, 3 runs (2 to 12 atoms): 4 to 48 s each on 8 vCPUs (AMD EPYC).", "CCSD(T) of a molecule or a capped cluster in a triple-zeta basis, with MP2 in a quadruple-zeta one, in PySCF, 4 runs (21 to 23 atoms): 280 to 491 s each on 16 vCPUs (AMD EPYC)."]}